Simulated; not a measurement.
{"formula": "Sc2TaCo2", "space_group": "Immm", "property": "orbital make-up of the electronic states", "method": {"name": "r²SCAN, with Löwdin's projections of the states", "program": "our DFT code", "known_error": "In our tests on 61 crystals, our DFT code and VASP agreed within 0.05 eV on a centre and 1 point on a share nine times in ten, but another choice of orbitals often changes a share by 10 to 60% of itself, and typically moves a centre by 0.1 eV, or by 0.3 for an early metal's d and 0.7 for a metal's p."}, "notes": ["Our DFT code projects the states on free atoms' orbitals, made orthogonal by Löwdin's method, and our own script averages over energy, so counts and shares are approximate.", "A shell's centre is the mean energy of the middle 80% of its filled states, over all its element's atoms, and its marks are the means around their 10% and 90% points. Its count includes its share of the bonds, so a formally empty shell has one too.", "Energies are from the Fermi level, and states are counted down to −12 eV, or −17 for Sc 3d and Ta 5d. A shell may have gaps between its marks, so its centre is a mean and needn't be a level. Weight in a distant band can pull a mark far out, and the centre too.", "Densities of states are of both spins, and are converged to about 5%, except beside narrow peaks and in dips. Those at the Fermi level are averaged over about 0.1 eV, so beside a steep edge they take in its tail.", "The rest of the states lies in shells that aren't named, such as most elements' outer s, or in no orbital, as between the atoms. Most metals' empty p shells aren't projected on, so their neighbours' counts and shares take in part of that weight.", "The d shell of Sc is wide enough to take in part of the neighbours' states, so its weight in the filled states and at the Fermi level can be too high.", "These states are calculated without spin–orbit coupling, which would split Ta 5d.", "The remaining notes are on the crystal's structure and ground state.", "r²SCAN puts the magnetic metals Cr, Fe and Co too low in energy beside many of their compounds, so one that has been made can seem unstable, most of all where that element is among its competing phases."], "caution": "The crystal's structure or ground state is in some doubt; see the notes after the results.", "structure": {"cell": {"a": 3.838, "b": 5.215, "c": 8.403}, "sites": [["Sc", "4i", 0, 0, 0.2927], ["Ta", "2b", 0, 0.5, 0.5], ["Co", "4g", 0, 0.2858, 0]], "relaxed_in": "r²SCAN", "starting_structure": "a calculated one from the Alexandria database"}, "values": {"filled_shells": {"Sc 3d": {"electrons_per_atom": 1.8, "centre_eV": -1.89, "lower_mark_eV": -3.7, "upper_mark_eV": -0.4}, "Ta 5d": {"electrons_per_atom": 4.3, "centre_eV": -2.18, "lower_mark_eV": -3.7, "upper_mark_eV": -0.4}, "Co 3d": {"electrons_per_atom": 7.9, "centre_eV": -2.12, "lower_mark_eV": -3.3, "upper_mark_eV": -1.0}}, "states_at_the_fermi_level_per_eV_per_atom": 0.61, "mean_states_per_eV_per_atom_in_ranges_from_the_fermi_level": {"−1.5 to 0 eV": 1.03, "−0.3 to 0 eV": 0.65, "0 to 0.3 eV": 0.79, "0 to 1.5 eV": 1.11}, "shares_at_the_fermi_level_percent": {"Co 3d": 32, "Sc 3d": 28, "Ta 5d": 25, "the rest": 15}, "states_at_the_fermi_level_per_eV_per_atom_of_its_element": {"Sc 3d": 0.43, "Ta 5d": 0.76, "Co 3d": 0.49}}, "ground_state": {"method": "r²SCAN", "program": "our DFT code", "energy_above_hull_meV_per_atom": 133, "magnetic_order": "antiferromagnetic", "kind_of_order_is_decided_in_this_method": false}, "notes_on_the_results": {"notes": ["Within 1.5 eV of the Fermi level the density of states, per eV and atom and averaged over about 0.1 eV, is highest (1.68) at −1.35 eV. Within 1.5 eV of the Fermi level it is lowest (0.60) at −0.05 eV.", "The remaining notes are on the crystal's structure and ground state.", "The magnetic order is undecided, since the lowest states are too close to rank with confidence. DFT often gives a metal weak moments that the real one lacks, so this one's may not be real."]}, "run_times": {"this_property": ["Our DFT code, r²SCAN single point with density of states (10 atoms, 8×8×8 k-mesh, 15×15×15 k-mesh for the density of states, spin-polarised): 92 s on 16 vCPUs (AMD EPYC)."]}}